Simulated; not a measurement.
{"formula": "MgZn2Te3", "space_group": "Cc", "property": "refractive index and optical absorption", "method": {"name": "r²SCAN+rVV10 by independent particles, moved to HSE06's gap, without excitons, local fields, phonons or spin–orbit coupling", "program": "dft", "known_error": "In our tests on 54 crystals with direct gaps over 1.2 eV, it missed the refractive index measured below the gap by 3% on average, while Abbe numbers were about a quarter too high, and absorption near the edge was often only half the measured."}, "notes": ["The onsets share the error of HSE06's gap. In our tests on 150 semiconductors to which it gave 1 to 4 eV, HSE06 missed the measured gap by 0.3 eV on average, and was up to about 1 eV too narrow in ionic ones.", "The remaining notes are on the crystal's structure and ground state.", "The gap in r²SCAN+rVV10 is typically 20 to 30% too narrow, by our tests.", "With spin–orbit coupling a gap in r²SCAN+rVV10 is usually too narrow, so it needn't be nearer the real one than the gap without."], "caution": "Some of these results are doubtful; see the notes after them.", "structure": {"cell": {"a": 7.594, "b": 13.187, "c": 7.57, "beta": 109.24}, "sites": [["Mg", "4a", 0, 0.0854, 0], ["Zn", "4a", 0.0005, 0.2537, 0.4993], ["Zn", "4a", 0.0011, 0.417, -0.0005], ["Te", "4a", 0.3681, 0.4094, 0.1139], ["Te", "4a", 0.3702, 0.2424, 0.6284], ["Te", "4a", 0.3875, 0.082, 0.1295]], "relaxed_in": "r²SCAN+rVV10", "starting_structure": "a calculated one from the Alexandria database"}, "values": {"refractive_index_at_long_wavelengths": 2.57, "electronic_permittivity": 6.59, "refractive_index_at_589_nm": 2.79, "refractive_index_at_589_nm_by_polarisation": {"along b": 2.78, "at 5° from a": 2.79, "nearly perpendicular to the ab plane": 2.8}, "birefringence_at_long_wavelengths": 0.006, "birefringence_at_589_nm": 0.014, "abbe_number": null, "onset_of_direct_absorption_at_1_per_μm_eV": 2.63, "onset_above_band_gap_eV": 0.04, "onset_of_direct_absorption_at_10_per_μm_eV": 3.46, "direct_absorption_at_589_nm_per_μm": 0, "efficiency_of_an_ideal_solar_cell_0.5_μm_thick_by_direct_absorption_percent": 9.7}, "ground_state": {"method": "r²SCAN+rVV10", "program": "dft", "energy_above_hull_meV_per_atom": 15, "magnetic_order": "none"}, "notes_on_the_results": {"notes": ["Every transition is moved up by 0.41 eV, which makes the least direct gap 2.59 eV, as in HSE06. That is also its band gap.", "The transition across r²SCAN+rVV10's least direct gap, at Γ, is allowed: its Kane energy 2|p|²/m is 13.47 eV, as a mean over polarisations. That is summed over the 3 transitions within about 0.03 eV of the lowest.", "The polarisations' onsets lie close together: their spread, from where one reaches 1 per μm to where all do, is 0.02 eV.", "Up to 10 eV, the mean ε₂, smoothed, has a peak of 17 at 5.2 eV.", "The mean index rises by 0.2322 from 656 to 486 nm, for an Abbe number of 7.7, which doesn't count, since the crystal absorbs at or near those wavelengths.", "Sunlight (AM1.5G) offers 5.2 mA/cm² above the band gap of 2.59 eV, of which a film 500 nm thick on a mirror, with no reflection at its front, absorbs 4.6. With only the radiative loss of a perfect absorber with that gap, a film's efficiency would be 9.7%.", "Spin–orbit coupling, which is left out, narrows the least direct gap by 0.30 eV, and may move the onsets by as much."]}, "run_times": {"this_property": ["HSE06 single point with band energies (12 atoms, 3×3×3 k-mesh, bands at 3 k-points): 28 s on 16 vCPUs (AMD EPYC).", "r²SCAN+rVV10 single point with independent-particle optics, 2 runs (12 atoms, 60 k-points): 70 s (1 k-point for the optics, 23 empty bands) and 15 min (63 empty bands) on 4 vCPUs (AMD EPYC).", "Together these used 71 vCPU-minutes."]}}